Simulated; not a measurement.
{"formula": "MgIrB", "space_group": "P-6m2", "property": "Mössbauer parameters", "of": {"nucleus": "193Ir"}, "method": {"name": "r²SCAN", "program": "dft", "known_error": "These runs use's own PAW data, which differ from the ground state's."}, "notes": ["Spin–orbit coupling is left out, which can move the gradients at and beside Ir. In our tests it moved some heavy elements' by next to nothing, and Bi's in Bi₂Se₃ by over half."], "caution": "The crystal's structure or ground state is in some doubt; see the notes after the results.", "structure": {"cell": {"a": 3.499, "c": 4.019}, "sites": [["Mg", "1a", 0, 0, 0], ["Ir", "1d", "1/3", "2/3", 0.5], ["B", "1f", "2/3", "1/3", 0.5]], "relaxed_in": "r²SCAN", "starting_structure": "a calculated one from the Alexandria database"}, "values": {"sites": {"Ir": {"isomer_shift_mm_per_s": 2.12, "quadrupole_splitting_mm_per_s": -1.53, "Vzz_1e21_V_per_m2": -9.92, "asymmetry": 0, "Vzz_axis": "along c"}}}, "ground_state": {"method": "r²SCAN", "program": "dft", "energy_above_hull_meV_per_atom": 58, "magnetic_order": "none"}, "notes_on_the_results": {"notes": ["The parameters are for atoms at rest. Velocities are for the γ ray of 73 keV. The splitting has the sign of eQVzz, for the ground level's tabulated quadrupole moment Q of +751 mb (Stone, IAEA, INDC(NDS)-0833, 2021).", "By Löwdin's projections in the DFT code, Ir's d orbitals hold 8.13 electrons, and dxy + dx²−y² − (dxz + dyz)/2 − dz² is −0.52, with z along the axis of Vzz. These counts move charge from anions to cations, so they compare only between sites with like neighbours, and to about 0.03 electron. A positive imbalance makes Vzz more positive, but uneven p orbitals, which aren't counted, often outweigh it.", "The isomer shift is against Ir metal, from the density at the nucleus by a straight line that is fitted to the measured shifts of 7 sites. So few sites make the known error itself unsure, and five of them are complex ions, which we calculated in salts of our own choice.", "The remaining notes are on the crystal's structure and ground state.", "Another structure of this formula, one from the Materials Project in space group P6_222, lies 58 meV per atom below the crystal."]}, "run_times": {"this_property": ["r²SCAN single point with electric field gradients (3 atoms, 28,672 k-points): 57 s on 4 vCPUs (Intel Xeon).", "r²SCAN single point with electric field gradients on a coarser k-mesh as a check (3 atoms, 10,580 k-points): 15 s on 4 vCPUs (Intel Xeon).", "r²SCAN single point (3 atoms, 6,137 k-points): 15 s on 4 vCPUs (Intel Xeon).", "Together these used 5.8 vCPU-minutes."]}}